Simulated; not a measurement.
{"formula": "Cr23C6", "space_group": "Fm-3m", "property": "relaxed structure and ground state", "method": {"name": "optB86b-vdW", "program": "VASP 6.6.1", "in_general": "The crystal is relaxed with density functional theory in VASP, a plane-wave PAW code, using optB86b-vdW, a nonlocal van der Waals functional, with spin. DFT starts from a learned potential's guess (PET-MAD or PET-OMat) where that lies near the starting structure, and from the starting structure too where the guess goes far. A few collinear magnetic orders are tried wherever a moment survives, and the relaxation keeps the starting symmetry unless such an order lowers it. All this is at 0 K, for perfectly ordered crystals, without zero-point energy, spin–orbit coupling or a Hubbard U. VASP gives the energies, forces and stresses, and our own optimiser moves the atoms and the cell, with the stress corrected for the finite cutoff."}, "structure": {"cell": {"a": 10.489}, "sites": [["Cr", "4a", 0, 0, 0], ["Cr", "8c", 0.25, 0.25, 0.25], ["Cr", "32f", 0.3811, 0.3811, 0.3811], ["Cr", "48h", 0, 0.1698, 0.1698], ["C", "24e", 0.2767, 0, 0]], "relaxed_in": "optB86b-vdW", "starting_structure": "a measured one from the Crystallography Open Database", "before_relaxation": {"space_group": "Fm-3m", "cell": {"a": 10.65}, "sites": [["Cr", "4a", 0, 0, 0], ["Cr", "8c", 0.25, 0.25, 0.25], ["Cr", "32f", 0.3809, 0.3809, 0.3809], ["Cr", "48h", 0, 0.1699, 0.1699], ["C", "24e", 0.2765, 0, 0]]}}, "values": {"volume_Å3_per_atom": 9.95, "density_g_per_cm3": 7.3, "formation_energy_eV_per_atom": -0.117, "band_gap_eV": 0.0, "magnetic_order": "none"}, "measured": ["Measured at an unlisted temperature: a = 10.650 Å (Bowman et al., Acta Crystallographica B 28, 3102, 1972; COD 2107332). The relaxed volume is 4.5% smaller. In the measured cell, the relaxed fractional coordinates put every atom within 0.01 Å of its measured place."], "notes_on_the_results": {"notes": ["Relaxed Cr₂₃C₆: space group Fm-3m, 29 atoms in the primitive cell, 9.95 Å³ per atom, 7.30 g/cm³", "Neighbours: Cr1 has 12 Cr at 2.52 Å [cuboctahedron]. Cr2 has 16 Cr (4 at 2.38 and 12 at 2.88 Å). Cr3 has 3 C at 2.08 Å and 10 Cr (1 at 2.38, 3 at 2.50 and 6 at 2.60 Å). Cr4 has 2 C at 2.10 Å (154° apart) and 12 Cr at 2.38 to 2.88 Å. C has 8 Cr (4 at 2.08 and 4 at 2.10 Å) [CCr₈ square antiprism].", "Formation energy: −0.117 eV per atom, from antiferromagnetic bcc Cr (space group Im-3m) and graphite (space group P6_3/mmc).", "Magnetism: no moments. No lower state came from starting with parallel or opposed spins.", "Band gap (optB86b-vdW): none, so it is a metal. The density of states at the Fermi level, averaged over about 0.1 eV, is 0.68 per eV per atom."]}, "run_times": {"this_calculation": ["The learned potential PET-OMat, first guess at the structure, which DFT may not use (29 atoms): 7 s on 4 vCPUs (Intel Xeon).", "VASP, optB86b-vdW single point, 21 runs: from 2.2 min (29 atoms, 16 k-points, spin-polarised, light settings) to 46 min (58 atoms, 54 k-points, spin-polarised, light settings) on 32 vCPUs, summing to 4.0 h.", "The learned potential PET-OMat, finite-difference Hessian to precondition DFT's relaxation, 3 runs (29 atoms): 11 to 13 s each on 4 vCPUs (AMD EPYC), summing to 37 s.", "VASP, optB86b-vdW relaxation, 3 runs (29 atoms, 4×4×4 k-mesh): from 8.5 min (3 steps) to 68 min (spin-polarised, 6 steps) on 32 vCPUs (AMD EPYC), summing to 2.0 h.", "VASP, optB86b-vdW single point with band energies (29 atoms, 6×6×6 k-mesh, bands at 32 k-points): 13 min on 32 vCPUs (AMD EPYC).", "Together these used 197 vCPU-hours."]}}